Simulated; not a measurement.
{"formula": "LiBi3O4At2", "space_group": "Amm2", "property": "refractive index and optical absorption", "method": {"name": "r²SCAN by independent particles, moved to HSE06's gap, without excitons, local fields, phonons or spin–orbit coupling", "program": "dft", "known_error": "In our test on PbTe, whose gap spin–orbit coupling nearly closes, this method falsely made it a solar cell of 28% efficiency."}, "notes": ["If p, d or f levels of Bi and At form a band edge, spin–orbit coupling mixes them, which can shrink the spread between polarisations.", "The onsets share the error of HSE06's gap. In our tests on 56 compounds of Tl, Pb or Bi, HSE06 without spin–orbit coupling missed the measured gap by 0.5 eV on average, and was usually too wide.", "Coordinates of k are in the reciprocal axes of the conventional cell.", "The remaining notes are on the crystal's structure and ground state.", "Nearly all the compounds of At from which the hull is built are copies of like elements' compounds, so a missing competing phase is likelier than usual.", "Spin–orbit coupling, left out unless a result names it, is strong in At. In our r²SCAN tests it raised four astatides' formation energies by 0.2 eV per At atom, lowered KAtF₄'s by as much, and narrowed the astatides' gaps by up to 0.9 eV.", "The ground state's two gaps alone don't show whether spin–orbit coupling has inverted the bands.", "The gap in r²SCAN is typically 20 to 30% too narrow, by our tests.", "With spin–orbit coupling a gap in r²SCAN is usually too narrow, unless the bands are inverted, so it needn't be nearer the real one than the gap without."], "caution": "Some of these results are doubtful; see the notes after them.", "structure": {"cell": {"a": 5.63, "b": 5.639, "c": 13.755}, "sites": [["Li", "2a", 0, 0, 0], ["Bi", "2a", 0, 0, 0.3775], ["Bi", "2b", 0.5, 0, 0.5401], ["Bi", "2b", 0.5, 0, 0.8797], ["O", "8f", 0.2539, 0.2453, 0.4585], ["At", "2a", 0, 0, 0.7183], ["At", "2b", 0.5, 0, 0.2076]], "relaxed_in": "r²SCAN", "starting_structure": "a guess, made by putting other elements into another crystal's structure, with its cell estimated from like compounds, by learned potentials and a fit to DFT's volumes"}, "values": {"refractive_index_at_long_wavelengths": 2.58, "electronic_permittivity": 6.67, "refractive_index_at_589_nm": 2.84, "refractive_index_at_589_nm_by_polarisation": {"along a": 2.92, "along b": 2.94, "along c": 2.66}, "birefringence_at_long_wavelengths": 0.163, "birefringence_at_589_nm": 0.278, "abbe_number": null, "onset_of_direct_absorption_at_1_per_μm_eV": 2.4, "onset_above_band_gap_eV": 0.62, "onset_of_direct_absorption_at_10_per_μm_eV": 2.79, "direct_absorption_at_589_nm_per_μm": 0, "efficiency_of_an_ideal_solar_cell_0.5_μm_thick_by_direct_absorption_percent": 10.0}, "ground_state": {"method": "r²SCAN", "program": "dft", "energy_above_hull_meV_per_atom": 0, "magnetic_order": "none"}, "notes_on_the_results": {"notes": ["Spin–orbit coupling takes much of HSE06's least direct gap, so this spectrum, which lacks it, may be far from the real one.", "Every transition is moved up by 0.36 eV, which makes the least direct gap 2.37 eV, as in HSE06. The band gap in HSE06 is 1.78 eV, and without phonons nothing is absorbed between the two.", "The transition across r²SCAN's least direct gap, at the zone-boundary point k = (0, 0, 1), is allowed: its Kane energy 2|p|²/m is 2.38 eV, as a mean over polarisations (7.1 along a, 0.00 along b and 0.00 along c). Another strong transition lies only 0.05 eV higher, and isn't counted.", "Some polarisation reaches 1 per μm at 2.37 eV, and at 2.84 eV all of them do, a spread of 0.47 eV. By axis, it is first reached at 2.37 eV along a, 2.42 eV along b and 2.84 eV along c.", "Up to 9 eV, the mean ε₂, smoothed by 0.1 eV, has a peak of 11 at 5.4 eV.", "The mean index rises by 0.3264 from 656 to 486 nm, for an Abbe number of 5.7, which doesn't count, since the crystal absorbs at or near those wavelengths.", "Sunlight (AM1.5G) offers 20.1 mA/cm² above the band gap of 1.78 eV, of which a film 500 nm thick on a mirror, with no reflection at its front, absorbs 7.5 by direct transitions. With only the radiative loss of a perfect absorber with that gap, a film's efficiency would be 10.0%. With so indirect a gap a real film also absorbs with a phonon's help, as silicon does, and could be far more efficient.", "Spin–orbit coupling, which is left out, narrows the least direct gap by 1.38 eV, and may move the onsets by as much. The absorption at 589 nm could then be much stronger. A solar cell's efficiency could be far from this one.", "Spin–orbit coupling may invert these bands, which would make this spectrum's edge false."]}, "run_times": {"this_property": ["HSE06 single point with band energies (10 atoms, 90 k-points, bands at 3 k-points): 32 s on 16 vCPUs (Intel Xeon).", "r²SCAN single point with independent-particle optics, 2 runs (10 atoms, 72 k-points): 32 s (1 k-point for the optics, 18 empty bands) and 7.5 min (42 empty bands, k·p interpolation between the k-points) on 4 vCPUs (Intel Xeon).", "Together these used 40 vCPU-minutes."]}}